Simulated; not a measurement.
{"formula": "Y2NiZn5", "space_group": "Cmcm", "property": "optical response and colour of a metal", "method": {"name": "r²SCAN", "program": "dft", "known_error": "In our tests on 21 metals, its reflectance near 633 nm missed the measured one by 4 percentage points in the median, but by 19 to 28 in copper, TiN and AuAl₂, and in an earlier test by 38 in VN."}, "notes": ["The spectrum is that of independent particles, without local fields or spin–orbit coupling. The free electrons' damping isn't calculated, but taken as 0.1 eV. The transitions between bands are smeared by 0.1 eV, and their lifetimes, which would smooth peaks and dips, are left out.", "A reflectance is a flat surface's at normal incidence, and the colour is that of its mirror reflection in daylight. They and ε are means over polarisations. The film is free-standing and has that mean ε, and the sunlight is AM1.5G. The sphere is far smaller than the wavelength, and a value for a range is a mean over photon energy.", "The lowest plasmon is taken as the first energy at which ε₁ rises through zero with an ε₂ under 2, or under 5 if that zero is sharp. The strongest peak of energy loss can lie far higher. Over 8 eV ε₁ often grazes zero, so the plasmon can be many eV wide, and another zero could have counted. Its energy hasn't been tested against measurement."], "structure": {"cell": {"a": 4.143, "b": 15.735, "c": 8.785}, "sites": [["Y", "4a", 0, 0, 0], ["Y", "4c", 0, 0.1884, 0.25], ["Ni", "4c", 0, 0.5551, 0.25], ["Zn", "4c", 0, 0.402, 0.25], ["Zn", "8f", 0, 0.1913, 0.6077], ["Zn", "8f", 0, 0.3549, 0.5229]], "relaxed_in": "r²SCAN", "starting_structure": "a calculated one from the Alexandria database"}, "values": {"unscreened_plasma_energy_of_free_electrons_eV": 3.75, "least_unscreened_plasma_energy_over_polarisations_eV": 2.65, "polarisation_of_plasmon_and_onset": "along a", "lowest_plasmon_eV": 13.11, "interband_onset_eV": null, "reflectance_percent": {"450 nm": 53, "550 nm": 65, "633 nm": 67, "650 nm": 68}, "permittivity_at_633_nm": {"ε1": -11, "ε2": 15}, "interband_ε2": {"0.5 eV": 104, "0.75 eV": 85, "1 eV": 56, "1.25 eV": 39, "1.5 eV": 22, "2 eV": 14, "3 eV": 8.2, "5 eV": 6.6}, "plasmonic_quality_−ε1/ε2_at_633_nm": 0.74, "colour_CIELAB": {"L*": 84, "a*": -2, "b*": 9, "C*": 9}, "sunlight_absorbed_by_an_opaque_piece_percent": 31, "daylight_through_a_10_nm_film_percent": 30, "width_of_hyperbolic_range_eV": 0.0, "absorption_of_a_small_sphere_in_water_um2_per_um3": {"400 to 700 nm": 23, "700 to 1350 nm": 3.6}, "mean_interband_ε2_from_800_to_2500_nm": 58}, "ground_state": {"method": "r²SCAN", "program": "dft", "energy_above_hull_meV_per_atom": 76, "magnetic_order": "none"}, "notes_on_the_results": {"notes": ["The free electrons' plasma energy is 3.75 eV (4.8 along a, 2.6 along b and 3.5 along c). The plasmon is given for light polarised along a, where the crystal conducts best. That polarisation's ε₁ first rises through zero at 3.38 eV, but with an ε₂ of 8.4 that is too damped to count as a plasmon. The lowest zero that is sharp, or has little loss, is the plasmon at 13.11 eV.", "Up to 8 eV, the mean ε₂ of the transitions between bands has a local peak of 9.2 at 4.2 eV. For light polarised along a, the ε₂ of the transitions between bands is already over 1 at 0.3 eV, the lowest energy that is looked at, so no onset is given. A clear window, in which it stays under 1 just above the plasmon, is looked for only where the plasmon lies under 5 eV.", "At 633 nm, depending on the polarisation, it reflects 65% along a, 67% along b and 68% along c, a contrast of 4 points by the unrounded values.", "The absorption of a small sphere of it in water has no strong, clear peak between 0.5 and 5 eV, but rises to 80 μm² per μm³ by 5 eV. The sphere's plasmon needs ε₁ near −3.5 and a small ε₂.", "From 3.64 eV to 4.00 eV, ε₁ is negative for one polarisation and positive for another, and that is the widest of several such stretches. But to count as hyperbolic it has to be larger in size than ε₂ in both, and no such range is 0.05 eV wide. Within that stretch it comes nearest at 3.76 eV, where ε is −0.12 + 8.9i along a, 0.29 + 7.8i along b and −1.1 + 7.1i along c."]}, "run_times": {"this_property": ["r²SCAN single point with independent-particle optics (16 atoms, 270 k-points, 217 bands, k·p interpolation between the k-points): 86 s on 16 vCPUs (Intel Xeon)."]}}